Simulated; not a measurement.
{"formula": "ZnC6H2O4N2·2H2O", "space_group": "P-1", "property": "relaxed structure and formation energy", "method": {"name": "r²SCAN+rVV10", "program": "dft", "known_error": "On molecular and organic crystals with hydrogen in our tests, none with a Hubbard U, it put 14 formation energies 0.1 eV per atom below their measured enthalpies, and made volumes 5% too small, on average. Its competing phases and elements may have used one too. Put on one zero, their energies agreed within 0.13 meV per atom in nine of ten, but about one magnetic run in fifty ended in another state."}, "notes": ["The hull is built from a list of measured and predicted phases of these elements, in the same method. Most of those were relaxed by a learned potential and then loosely by DFT, which in a few left the potential's cell as it was.", "The formation energy leaves out zero-point energy, which matters with so much hydrogen.", "An organic compound can lie far above the hull and still keep, since its bonds change only over high barriers.", "A label such as C1 counts that element's sites, in the structure's order.", "The formation energy is relative to hcp Zn, graphite, O₂ molecules, N₂ molecules and H₂ molecules.", "Our list of phases has no other structure of this formula, so none was compared.", "The gap in r²SCAN+rVV10 is typically 20 to 30% too narrow, by our tests."], "values": {"formation_energy_eV_per_atom": -0.726, "energy_above_hull_meV_per_atom": 150, "cohesive_energy_eV_per_atom": 4.95, "band_gap_eV": 2.28, "gap_is_direct": false, "least_direct_gap_eV": 2.46, "density_g_per_cm3": 2.32, "volume_Å3_per_atom": 9.12, "magnetic_order": "none", "dimensions_of_bonding": 1, "is_polar": false, "nearest_neighbours_Å": {"O–H": 0.98, "C–H": 1.08, "C–O": 1.24, "C–N": 1.33, "Zn–O": 2.09}, "neighbours": {"Zn": "4 O at 2.09 Å and 2 N at 2.14 Å [ZnO₄N₂ octahedron, angles 79 to 101°]", "C1": "1 N at 1.33 Å and 2 C at 1.39 and 1.51 Å", "C2": "1 H at 1.08 Å, 1 N at 1.33 Å and 1 C at 1.39 Å (N–C–C 120°)", "C3": "2 O at 1.24 and 1.27 Å (127° apart) and 1 C at 1.51 Å", "O1": "1 C at 1.27 Å and 1 Zn at 2.09 Å (C–O–Zn 116°)", "O2": "1 C at 1.24 Å", "O3": "2 H at 0.98 and 0.99 Å (114° apart) and 1 Zn at 2.09 Å", "N": "2 C at 1.33 Å (118° apart) and 1 Zn at 2.14 Å", "H1": "1 C at 1.08 Å", "H2 and H3": "1 O at 0.98 to 0.99 Å, facing 1 O at 1.67 to 1.73 Å (O–H···O 156 to 161°)"}, "lowest_mixture_of_other_formulas": [{"formula": "NH4HCO3", "space_group": "Pccn", "share_of_atoms": 0.357, "formation_energy_eV_per_atom": -0.965, "structure_is_from": "the Materials Project"}, {"formula": "ZnCO3", "space_group": "R-3c", "share_of_atoms": 0.238, "formation_energy_eV_per_atom": -1.623, "structure_is_from": "the Materials Project"}, {"formula": "NH4CH2O2N", "space_group": "Ibam", "share_of_atoms": 0.196, "formation_energy_eV_per_atom": -0.731, "structure_is_from": "the Materials Project"}, {"formula": "C", "share_of_atoms": 0.184}, {"formula": "N2", "space_group": "P4_2/mnm", "share_of_atoms": 0.024, "formation_energy_eV_per_atom": -0.047, "structure_is_from": "the Materials Project"}], "energy_above_that_mixture_meV_per_atom": 150}, "measured": ["Measured at 293 K: a = 5.082 Å, b = 6.489 Å, c = 7.034 Å, α = 100.45°, β = 102.64° and γ = 110.23° (Beobide et al., Inorganic Chemistry, 2006; COD 4332306). The relaxed volume is 6.1% smaller. In the measured cell, the relaxed fractional coordinates put every atom but H within 0.21 Å of its measured place, and every H within 0.43 Å. A measured place of H is often rough, above all where it was found with X-rays, which hardly see H and put it too near the atom that it is bonded to. One Zn atom's 4 nearest O in the measured crystal lie at a mean of 2.02 Å, and in the relaxed one the same atoms lie at a mean of 2.09 Å. Either the calculation or the measurement may be at fault, since published coordinates are often much less sure than the cell.", "Measured: volume 9.71 Å³/atom (293 K, diffraction)."], "structure": {"cell": {"a": 4.973, "b": 6.392, "c": 7.007, "alpha": 100.38, "beta": 102.99, "gamma": 112.57}, "sites": [["Zn", "1a", 0, 0, 0], ["C", "2i", 0.0938, 0.8758, 0.3796], ["C", "2i", 0.1058, 0.8575, 0.576], ["C", "2i", 0.2151, 0.7454, 0.247], ["O", "2i", 0.1916, 0.7724, 0.0697], ["O", "2i", 0.3351, 0.6288, 0.3233], ["O", "2i", 0.4365, 0.287, 0.1323], ["N", "2i", 0.0132, 0.9832, 0.695], ["H", "2i", 0.1978, 0.7459, 0.6371], ["H", "2i", 0.4274, 0.436, 0.1912], ["H", "2i", 0.4182, 0.6934, 0.9452]], "relaxed_in": "r²SCAN+rVV10", "before_relaxation": {"source": "a measured one from the Crystallography Open Database", "space_group": "P-1", "cell": {"a": 5.082, "b": 6.489, "c": 7.034, "alpha": 100.45, "beta": 102.64, "gamma": 110.23}, "sites": [["Zn", "1a", 0, 0, 0], ["C", "2i", 0.085, 0.878, 0.379], ["C", "2i", 0.125, 0.864, 0.573], ["C", "2i", 0.187, 0.731, 0.235], ["O", "2i", 0.197, 0.786, 0.068], ["O", "2i", 0.354, 0.646, 0.321], ["O", "2i", 0.396, 0.263, 0.116], ["N", "2i", 0.003, 0.969, 0.691], ["H", "2i", 0.258, 0.811, 0.637], ["H", "2i", 0.443, 0.384, 0.21], ["H", "2i", 0.482, 0.715, 0.951]]}}, "notes_on_the_results": {"notes": ["DFT reaches this structure both by itself and after a learned potential has taken the relaxation's first steps. No distortion of lower symmetry was looked for, except any that an order of spins or orbitals brings, so the crystal may be unstable against one.", "Its volume ends 6% smaller than in the measured structure from which it began. The calculation leaves out thermal and zero-point expansion.", "The strongest bonds, judged by their lengths, form chains, and the shortest contact between those is O–H at 1.67 Å. Between atoms other than H it is O–O at 2.63 Å.", "No moments survive from a start with parallel spins.", "The band gap is indirect, from Γ to the zone-boundary point k = (0.5, −0.5, 0). The least direct gap lies at the zone-boundary point k = (0.5, −0.5, 0). Here k is in the reciprocal axes of the conventional cell."]}, "run_times": {"relaxation_and_ground_state": ["r²SCAN+rVV10 single point, 2 runs (21 atoms, spin-polarised): 8 s (48 k-points) and 9 s (60 k-points) on 16 vCPUs.", "r²SCAN+rVV10 relaxation, 5 runs (21 atoms): from 10 s (60 k-points, 2 steps) to 21 s (60 k-points, 12 steps) on 16 vCPUs (AMD EPYC), summing to 64 s.", "r²SCAN+rVV10 single point with band energies, 3 runs (21 atoms, 60 k-points): from 8 s (bands at 30 k-points) to 13 s (bands at 212 k-points) on 16 vCPUs, summing to 30 s.", "Together these used 30 vCPU-minutes."]}}